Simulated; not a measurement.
{"formula": "C12H12NaO12Y", "space_group": "C222_1", "property": "Bader charges", "method": {"name": "r²SCAN+rVV10, with Bader's analysis of the density", "program": "our DFT code", "known_error": "In our tests on over 100 crystals, our DFT code's and VASP's mean charges of an element differed by 0.01 e in the median, and by about 0.3 e at most, in perchlorates, where our DFT code's match a calculation with all the electrons."}, "notes": ["Sites are numbered by element in the order of the structure's list, and are given only where an element's atoms differ by 0.05 e or more.", "A Bader charge is not an oxidation state: in a salt it's usually smaller, and in an alloy it also counts how the atoms share the space.", "Our own script averages the atoms' charges, and gives any maximum of the density on a bond between two like atoms of a non-metal or metalloid to those atoms.", "The remaining notes are on the crystal's structure and ground state.", "The gap in r²SCAN+rVV10 is typically 20 to 30% too narrow, by our tests."], "values": {"mean_charges_e": {"Na": 0.91, "Y": 2.33, "H": 0.36, "C": 0.64, "O": -1.27}, "charges_of_unlike_sites_e": {"H1": 0.6, "H2": 0.62, "H3": 0.65, "H4": 0.1, "H5": 0.07, "H6": 0.12, "C1": 1.68, "C2": -0.02, "C3": -0.03, "C4": 1.66, "C5": 0.49, "C6": 1.75, "C7": -0.01, "C8": -0.01, "O1": -1.24, "O2": -1.28, "O3": -1.23, "O4": -1.28, "O5": -1.29, "O6": -1.32}, "mean_basin_volumes_Å3": {"Na": 8.7, "Y": 11.9, "H": 4.0, "C": 8.4, "O": 16.5}}, "structure": {"cell": {"a": 6.786, "b": 30.297, "c": 7.394}, "sites": [["Na", "4b", 0, 0.1416, 0.25], ["Y", "4b", 0, 0.6955, 0.25], ["H", "8c", 0.12, 0.1038, 0.5959], ["H", "8c", 0.1082, 0.0985, 0.912], ["H", "8c", 0.1107, 0.3496, 0.3831], ["H", "8c", 0.1846, 0.0515, 0.2426], ["H", "8c", 0.1847, 0.0306, 0.7616], ["H", "8c", 0.2229, 0.2913, 0.2285], ["C", "4b", 0, 0.4152, 0.25], ["C", "4b", 0, 0.4644, 0.25], ["C", "4b", 0, 0.5561, 0.25], ["C", "4b", 0, 0.605, 0.25], ["C", "8c", 0.0917, 0.2865, 0.3121], ["C", "8c", 0.1084, 0.2431, 0.4128], ["C", "8c", 0.178, 0.4875, 0.2563], ["C", "8c", 0.1784, 0.4668, 0.7454], ["O", "8c", 0.0097, 0.1007, 0.5139], ["O", "8c", 0.043, 0.2419, 0.5707], ["O", "8c", 0.0775, 0.3207, 0.443], ["O", "8c", 0.1595, 0.3949, 0.2837], ["O", "8c", 0.1617, 0.3739, 0.7539], ["O", "8c", 0.1831, 0.2104, 0.3316]], "relaxed_in": "r²SCAN+rVV10", "starting_structure": "a measured one from the Crystallography Open Database"}, "ground_state": {"method": "r²SCAN+rVV10", "program": "our DFT code", "energy_above_hull_meV_per_atom": 133, "magnetic_order": "none"}, "notes_on_the_results": {"notes": ["The basins leave out 3% of the cell, where the density is under 0.001 electrons per bohr³."]}, "run_times": {"this_property": ["Our DFT code, r²SCAN+rVV10 single point with Bader charges (76 atoms, 60 k-points): 59 s on 16 vCPUs (AMD EPYC)."]}}